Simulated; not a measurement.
{"formula": "SrCa3La2Sb2O12", "space_group": "P1", "property": "spin–orbit splittings at the band edges", "method": {"name": "r²SCAN with spin–orbit coupling", "program": "dft", "known_error": "In our tests on 11 semiconductors with no atom heavier than tellurium, r²SCAN's split-off energies were typically 5% under the measured ones (in Carrier and Wei, arXiv:cond-mat/0403409), while its gaps are usually too narrow, and its spin splittings have had only one test against measurement (Sakano et al., arXiv:1205.3005)."}, "notes": ["The bands, and so the gap, were made self-consistent with spin–orbit coupling, with no atom moved.", "Coordinates of k are in the reciprocal axes of the conventional cell.", "The remaining notes are on the crystal's structure and ground state.", "The gap in r²SCAN is typically 20 to 30% too narrow, by our tests."], "structure": {"cell": {"a": 5.719, "b": 5.911, "c": 8.215, "alpha": 90.05, "beta": 90.09, "gamma": 90.08}, "sites": [["Sr", "1a", 0.0003, -0.0008, 0.0018], ["Ca", "1a", 0.4883, 0.9548, 0.7495], ["Ca", "1a", 0.5005, 0.4031, 0.5016], ["Ca", "1a", 0.9864, 0.4476, 0.2534], ["La", "1a", 0.4722, 0.5019, -0.0004], ["La", "1a", 0.9754, 0.8988, 0.4981], ["Sb", "1a", 0.4854, 0.9536, 0.2541], ["Sb", "1a", 0.9897, 0.4506, 0.7476], ["O", "1a", 0.1005, 0.4926, 0.5199], ["O", "1a", 0.1749, 0.7249, 0.8073], ["O", "1a", 0.2042, 0.7662, 0.2124], ["O", "1a", 0.2703, 0.2682, 0.8039], ["O", "1a", 0.314, 0.2365, 0.1923], ["O", "1a", 0.3811, 1.0058, 0.4827], ["O", "1a", 0.5756, 0.9071, 0.0221], ["O", "1a", 0.6663, 0.6747, 0.3161], ["O", "1a", 0.7103, 0.6369, 0.6944], ["O", "1a", 0.7704, 0.1334, 0.3021], ["O", "1a", 0.8131, 0.1709, 0.6892], ["O", "1a", 0.8798, 0.4209, 0.9792]], "relaxed_in": "r²SCAN", "starting_structure": "a calculated one from the Materials Project"}, "values": {"r²SCAN_gap_without_the_coupling_eV": 4.66, "r²SCAN_gap_with_the_coupling_eV": 4.66, "valence_top_at": "near k = (0.04, −0.46, 0.33)", "conduction_bottom_at": "Γ", "valence_spin_splitting_meV": 3, "conduction_spin_splitting_meV": 0, "conduction_spin_splitting_coefficient_α_eV_Å": "under 0.05"}, "ground_state": {"method": "r²SCAN", "program": "dft", "energy_above_hull_meV_per_atom": 0, "magnetic_order": "none"}, "notes_on_the_results": {"notes": ["Without the coupling, neither edge is a threefold level that lies clear of the other bands, so no split-off energy is given.", "Spins at the valence edge: the band's two branches lie 3.1 meV apart. The edge lies 0.142 Å⁻¹ from the zone-boundary point k = (0, 0.5, −0.5), where time reversal makes them meet, and 11 meV higher than the band there. That is more than the splitting, so the edge has been moved by something else, and no linear coefficient describes it.", "Spins at the conduction edge: the band's two branches lie within 1 meV of each other. Near Γ they have no splitting that is linear in k, or one with a coefficient under 0.05 eV Å. The fit gives about 0.012, which is too small to be resolved here."]}, "run_times": {"this_property": ["r²SCAN+SOC single point with band energies (20 atoms, 36 k-points, with a search for the band edges over many further k-points): 1.7 min on 16 vCPUs (AMD EPYC)."]}}